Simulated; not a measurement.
{"formula": "Cu2CdGeTeSe3", "space_group": "Cm", "property": "relaxed structure and formation energy", "method": {"name": "r²SCAN+rVV10", "program": "dft", "known_error": "On compounds with a large volume per atom in our tests, it missed measured formation enthalpies by 0.06 eV per atom and volumes by 1.7% on average. Its competing phases and elements may have used one too. Put on one zero, their energies agreed within 0.13 meV per atom in nine of ten, but about one magnetic run in fifty ended in another state."}, "notes": ["A learned potential took the relaxation's first steps, and DFT finished it. No distortion of lower symmetry was looked for, except any that an order of spins or orbitals brings, so the crystal may be unstable against one.", "The values with spin–orbit coupling rest on a further run, with no atom moved. All the others leave it out.", "The hull is built from a list of measured and predicted phases of these elements, in the same method. Most of those were relaxed by a learned potential and then loosely by DFT, which in a few left the potential's cell as it was.", "In our tests the cohesive energies of 22 transition metals missed by 0.4 eV per atom on average, and a compound carries its elements' errors in proportion.", "A label such as Se1 counts that element's sites, in the structure's order.", "The formation energy is relative to fcc Cu, hcp Cd, diamond Ge, trigonal Te and trigonal Se.", "Our list of phases has no other structure of this formula, so none was compared.", "Its two gaps alone don't show whether spin–orbit coupling has inverted the bands.", "r²SCAN+rVV10 puts Cu's and Ag's filled d levels too high, so such a compound's gap is typically 0.6 to 1.1 eV too narrow, and can close."], "caution": "Some of these results are doubtful; see the notes after them.", "values": {"formation_energy_eV_per_atom": -0.34, "energy_above_hull_meV_per_atom": 17, "cohesive_energy_eV_per_atom": 3.37, "band_gap_eV": 0.14, "gap_is_direct": true, "least_direct_gap_eV": 0.14, "density_g_per_cm3": 5.84, "volume_Å3_per_atom": 24.04, "magnetic_order": "none", "formation_energy_with_spin_orbit_eV_per_atom": -0.337, "band_gap_with_spin_orbit_eV": 0.07, "least_direct_gap_with_spin_orbit_eV": 0.07, "dimensions_of_bonding": 3, "is_polar": true, "nearest_neighbours_Å": {"Cu–Se": 2.4, "Ge–Se": 2.4, "Cu–Te": 2.54, "Cd–Se": 2.65}, "neighbours": {"Cu": "3 Se (1 at 2.40 and 2 at 2.41 Å) and 1 Te at 2.54 Å [CuSe₃Te tetrahedron, angles 102 to 119°]", "Cd": "3 Se (1 at 2.65 and 2 at 2.67 Å) and 1 Te at 2.80 Å [CdSe₃Te tetrahedron, angles 107 to 114°]", "Ge": "3 Se (1 at 2.40 and 2 at 2.42 Å) and 1 Te at 2.59 Å [GeSe₃Te tetrahedron, angles 102 to 114°]", "Te": "2 Cu at 2.54 Å, 1 Ge at 2.59 Å and 1 Cd at 2.80 Å", "Se1": "2 Cu at 2.40 Å, 1 Ge at 2.40 Å and 1 Cd at 2.65 Å", "Se2": "2 Cu at 2.41 Å, 1 Ge at 2.42 Å and 1 Cd at 2.67 Å"}, "shortest_distances_of_other_pairs_Å": {"Cu–Cu": 3.91, "Cu–Cd": 3.94, "Cu–Ge": 3.97, "Cd–Ge": 4.0}, "lowest_mixture_of_other_formulas": [{"formula": "Cu5Ge2Se7", "space_group": "C2", "share_of_atoms": 0.5, "formation_energy_eV_per_atom": -0.299, "structure_is_by_analogy": true}, {"formula": "CdSe", "space_group": "P6_3mc", "share_of_atoms": 0.25, "formation_energy_eV_per_atom": -0.726, "structure_is_from": "the Materials Project"}, {"formula": "Cu3GeTe4", "space_group": "I-42m", "share_of_atoms": 0.191, "formation_energy_eV_per_atom": -0.117, "structure_is_by_analogy": true}, {"formula": "GeTe", "space_group": "R-3m", "share_of_atoms": 0.059, "formation_energy_eV_per_atom": -0.069, "structure_is_from": "Alexandria"}], "energy_above_that_mixture_meV_per_atom": 17}, "structure": {"cell": {"a": 8.29, "b": 8.259, "c": 6.937, "beta": 125.91}, "sites": [["Cu", "4b", 0, 0.2365, 0], ["Cd", "2a", 0.4921, 0, 0.4749], ["Ge", "2a", 0.978, 0, 0.4824], ["Te", "2a", 0.3632, 0, 0.7678], ["Se", "2a", 0.8868, 0, 0.7536], ["Se", "4b", 0.3545, 0.2704, 0.2157]], "relaxed_in": "r²SCAN+rVV10", "before_relaxation": {"source": "a calculated one from the Open Quantum Materials Database", "space_group": "Cm", "cell": {"a": 8.429, "b": 8.406, "c": 7.072, "beta": 125.89}, "sites": [["Cu", "4b", 0, 0.2385, 0], ["Cd", "2a", 0.4985, 0, 0.4815], ["Ge", "2a", 0.9794, 0, 0.4818], ["Te", "2a", 0.3655, 0, 0.768], ["Se", "2a", 0.8926, 0, 0.7587], ["Se", "4b", 0.3558, 0.2686, 0.2162]]}}, "notes_on_the_results": {"notes": ["With a gap as narrow as this crystal's, r²SCAN+rVV10 can put the wrong valley lowest, as it does in Ge.", "Through its 1 Te and 3 Se, Cu shares corners with 4 Cu (Cu–Se/Te–Cu 109 to 119°), 4 Cd and 4 Ge. Through its 1 Te and 3 Se, Cd shares corners with 8 Cu and 4 Ge. Through its 1 Te and 3 Se, Ge shares corners with 8 Cu and 4 Cd.", "No moments survive from a start with parallel spins.", "The band gap is direct, at Γ."]}, "run_times": {"relaxation_and_ground_state": ["The learned potential PET-MAD, first guess at the structure, which DFT may not use (8 atoms): 11 s on 4 vCPUs (Intel Xeon).", "r²SCAN+rVV10 single point, 6 runs (8 atoms): from 9 s (60 k-points, light settings) to 23 s (256 k-points) on 4 vCPUs (AMD EPYC), summing to 89 s.", "r²SCAN+rVV10 relaxation (8 atoms, 200 k-points, 6 steps): 18 s on 16 vCPUs (AMD EPYC).", "r²SCAN+rVV10 single point with band energies (8 atoms, 128 k-points, bands at 172 k-points): 14 s on 16 vCPUs (AMD EPYC).", "r²SCAN+rVV10 single point with band energies, 2 runs (8 atoms, 128 k-points): 15 s (bands at 15 k-points) and 16 s (bands at 5 k-points) on 4 vCPUs (AMD EPYC).", "r²SCAN+rVV10+SOC single point with band energies, 2 runs (8 atoms, 60 k-points): 13 s (bands at 10 k-points) and 48 s (with a search for the band edges over many further k-points) on 16 vCPUs (AMD EPYC).", "Together these used 34 vCPU-minutes."]}}